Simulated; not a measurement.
{"material": "amorphous Ti₆₀Ta₃₁Ba₉ oxide", "family": "optical oxide films and glasses", "design": {"base": "Ti", "second": "Ba", "second_percent": 9, "third": "Ta", "third_percent": 31, "fourth": null, "fourth_percent": 0}, "nominal_atomic_percent": {"Ba": 2.94, "O": 67.37, "Ta": 10.11, "Ti": 19.58}, "method": "One cell of this glass, which learned potentials quenched from the melt and DFT then relaxed. One cell's values scatter about the glass's. Springs kept the hot anions from pairing. So fast a quench leaves more disorder than a real glass has, and the composition may really crystallise or unmix. VASP then calculated the cells in r²SCAN+rVV10 at one k-point, without spin. A cell counts as relaxed if no force is over 0.15 eV/Å. A learned potential proposes how the ions follow a strain or a field, and directions in which it slides are pinned. That can leave one cell's modulus a fifth too high. The moduli are Voigt's averages, an upper bound. Neighbours are counted within 1.32 times the cation's usual distance to its three nearest anions, and their means are over the cations. The mean bond length averages each kind of bond's median. The formation energy is from the elements' crystals and molecules, whose runs had their own cutoff and k-meshes, with no correction. The electrons' responses are plain r²SCAN's. The spectrum is of independent electrons on a finer mesh, with the empty bands raised by HSE06's shift. Tauc's line is fitted where α is 30,000 to 200,000 per cm, and no gap is given where it ends well below the cells' lowest transitions. The index is at 633 nm, from ε∞ in a finite field, with that spectrum's dispersion.", "check_against_measurements": {"summary": "Against measurements on dense films and bulk glasses of oxides and oxynitrides, this method's mean error, and its root-mean-square error in a change, were: density 1% low and 5% (45 cases); Young's modulus 18% low and 21% (29 cases); index 1% high and 3% (34 cases); dielectric constant κ 3% low and 37% (76 cases); Tauc gap 13% low and 23% (31 cases, and 1 with no value). Over amorphous materials of all sorts, they were 1% high and 2% for 50 bond lengths, and 1% high and 13% for 53 coordination numbers. No formation energy or thermal conductivity was compared.", "properties": {"density": {"bar": "met", "least_change_taken_as_resolved": "12%"}, "Young's modulus": {"bar": "missed, with an error in a change of 21% (23% among films), against a bar of 11% and 64% for predicting no change", "least_change_taken_as_resolved": "26%"}, "refractive index": {"bar": "missed, with an error in a change of 4.1% among films, against a bar of 3.5% and 19% for predicting no change", "least_change_taken_as_resolved": "7%"}, "dielectric constant κ": {"bar": "missed, with an error in a change of 37% (45% among films), against a bar of 15% and 90% for predicting no change", "least_change_taken_as_resolved": "57%"}, "Tauc gap": {"bar": "missed, with an error in a change of 23%, against a bar of 9% and 39% for predicting no change", "least_change_taken_as_resolved": "26%"}, "mean bond length": {"bar": "missed, with an error in a change of 2.7% among films, against a bar of 2% and 22% for predicting no change", "least_change_taken_as_resolved": "4%"}, "mean coordination number": {"bar": "missed, with an error in a change of 13% (15% among films), against a bar of 10% and 69% for predicting no change", "least_change_taken_as_resolved": "17%"}}}, "atoms_in_the_cell": {"Ba": 3, "O": 68, "Ta": 10, "Ti": 20}, "density_g_per_cm3": 5.457, "youngs_modulus_gpa": 101.888, "mean_coordination": 6.0, "mean_bond_length_angstrom": 2.076, "formation_energy_ev_per_atom": -3.242, "static_dielectric_constant": 23.684, "refractive_index": 2.235, "tauc_gap_ev": 4.129, "bulk_modulus_gpa": 93.172, "shear_modulus_gpa": 38.66, "electronic_dielectric_constant": 4.742, "hse06_gap_between_levels_at_gamma_ev": 4.187, "failures": [], "structure_from_the_learned_potential": {"cubic_cell_side_angstrom": 10.924, "positions_angstrom": {"Ba": [[5.189, 4.296, 5.315], [0.041, 10.315, 9.548], [1.929, 6.244, 7.73]], "O": [[5.775, 10.648, 2.611], [2.704, 3.298, 10.572], [10.77, 7.222, 1.18], [4.195, 0.357, 0.335], [5.847, 2.926, 7.368], [0.928, 3.396, 7.817], [10.608, 4.349, 3.48], [5.052, 8.892, 0.572], [0.188, 7.523, 6.2], [9.762, 8.132, 4.168], [10.459, 5.152, 8.813], [4.871, 2.717, 3.209], [1.832, 4.297, 1.764], [9.658, 1.685, 8.091], [4.681, 6.943, 7.274], [10.056, 9.977, 6.859], [3.59, 6.396, 1.264], [5.897, 1.985, 1.157], [4.027, 5.097, 9.358], [10.708, 3.943, 0.081], [8.174, 1.228, 6.122], [10.595, 2.635, 5.575], [4.159, 1.57, 8.944], [5.786, 5.323, 2.492], [10.43, 7.643, 9.635], [6.823, 10.684, 10.898], [0.636, 1.851, 10.024], [3.766, 7.702, 9.527], [6.056, 5.989, 10.747], [6.743, 6.594, 5.761], [2.507, 10.196, 8.798], [8.081, 8.128, 0.746], [3.332, 1.326, 6.457], [5.866, 3.176, 9.937], [3.072, 8.401, 2.874], [10.409, 0.012, 4.549], [2.029, 9.062, 0.38], [6.219, 7.705, 2.342], [8.721, 7.066, 7.698], [0.957, 0.926, 6.846], [0.035, 1.259, 1.588], [4.791, 8.032, 4.534], [3.57, 0.198, 3.763], [8.446, 3.418, 9.171], [8.606, 5.993, 10.519], [1.66, 9.355, 5.1], [8.675, 6.461, 2.537], [8.15, 3.821, 6.443], [1.125, 5.245, 5.446], [9.116, 1.933, 3.361], [2.616, 1.708, 1.785], [8.572, 10.009, 2.305], [7.423, 3.682, 3.823], [2.216, 3.114, 4.509], [4.996, 10.159, 8.972], [7.528, 4.248, 1.007], [6.589, 8.03, 9.186], [1.057, 6.667, 3.332], [9.201, 5.516, 5.269], [3.512, 5.629, 3.822], [8.592, 9.534, 9.183], [6.701, 5.383, 8.331], [3.28, 3.783, 7.12], [4.128, 9.633, 6.344], [1.563, 5.957, 10.374], [0.209, 9.37, 2.397], [6.739, 9.368, 6.874], [6.892, 0.907, 8.713]], "Ta": [[1.852, 2.56, 6.326], [4.375, 1.165, 2.246], [3.388, 9.46, 4.523], [1.804, 4.814, 3.645], [10.492, 3.237, 9.117], [9.297, 3.551, 4.512], [3.653, 9.366, 10.354], [7.689, 2.269, 7.57], [6.691, 9.518, 1.448], [1.235, 2.599, 0.799]], "Ti": [[5.6, 8.047, 6.214], [10.105, 0.85, 6.34], [6.888, 9.863, 8.593], [7.287, 6.311, 1.412], [9.453, 8.125, 2.211], [3.708, 0.035, 7.726], [10.709, 6.447, 4.811], [4.428, 3.315, 8.535], [1.366, 8.156, 1.896], [5.324, 6.66, 9.12], [10.575, 5.946, 10.494], [10.736, 9.183, 5.394], [7.951, 5.773, 6.781], [4.484, 6.878, 2.72], [6.419, 3.578, 2.341], [8.616, 7.687, 9.411], [2.964, 5.091, 0.035], [7.156, 4.53, 10.056], [5.634, 1.199, 10.339], [9.873, 0.429, 2.821]]}}, "structure_relaxed_by_dft": {"cubic_cell_side_angstrom": 10.91, "positions_angstrom": {"Ba": [[5.196, 4.316, 5.299], [0.069, 10.295, 9.484], [1.943, 6.234, 7.71]], "O": [[5.771, 10.637, 2.635], [2.665, 3.327, 10.514], [10.752, 7.229, 1.17], [4.169, 0.333, 0.333], [5.823, 2.907, 7.332], [0.92, 3.403, 7.811], [10.598, 4.3, 3.466], [5.025, 8.86, 0.601], [0.171, 7.487, 6.221], [9.758, 8.111, 4.181], [10.404, 5.161, 8.79], [4.886, 2.711, 3.229], [1.815, 4.299, 1.754], [9.643, 1.684, 8.078], [4.698, 6.939, 7.234], [10.049, 9.951, 6.878], [3.56, 6.385, 1.256], [5.875, 1.984, 1.139], [4.036, 5.099, 9.312], [10.68, 3.976, 0.077], [8.161, 1.199, 6.136], [10.602, 2.602, 5.559], [4.158, 1.565, 8.925], [5.768, 5.302, 2.467], [10.411, 7.639, 9.613], [6.793, 10.653, 10.894], [0.582, 1.845, 10.048], [3.772, 7.698, 9.5], [6.042, 5.982, 10.718], [6.782, 6.588, 5.724], [2.533, 10.177, 8.767], [8.074, 8.118, 0.757], [3.324, 1.328, 6.424], [5.853, 3.172, 9.905], [3.06, 8.375, 2.879], [10.427, 10.893, 4.566], [2.026, 9.062, 0.377], [6.216, 7.675, 2.349], [8.687, 7.102, 7.686], [0.954, 0.924, 6.877], [0.032, 1.316, 1.672], [4.792, 8.004, 4.526], [3.515, 0.204, 3.742], [8.425, 3.417, 9.147], [8.583, 5.995, 10.519], [1.682, 9.317, 5.162], [8.673, 6.435, 2.539], [8.161, 3.802, 6.424], [1.125, 5.228, 5.439], [9.054, 1.878, 3.428], [2.641, 1.751, 1.748], [8.551, 9.968, 2.343], [7.426, 3.714, 3.797], [2.199, 3.098, 4.483], [5.008, 10.169, 8.974], [7.514, 4.238, 0.989], [6.575, 8.031, 9.189], [1.042, 6.655, 3.33], [9.207, 5.492, 5.266], [3.507, 5.622, 3.813], [8.579, 9.535, 9.2], [6.702, 5.384, 8.297], [3.265, 3.78, 7.09], [4.19, 9.653, 6.314], [1.561, 5.968, 10.328], [0.209, 9.363, 2.402], [6.775, 9.356, 6.858], [6.885, 0.913, 8.721]], "Ta": [[1.826, 2.561, 6.309], [4.372, 1.163, 2.258], [3.392, 9.448, 4.524], [1.798, 4.803, 3.632], [10.462, 3.228, 9.101], [9.273, 3.536, 4.518], [3.655, 9.377, 10.339], [7.67, 2.272, 7.569], [6.669, 9.489, 1.463], [1.214, 2.614, 0.818]], "Ti": [[5.646, 8.031, 6.179], [10.09, 0.838, 6.333], [6.889, 9.855, 8.577], [7.291, 6.292, 1.407], [9.447, 8.112, 2.223], [3.72, 0.05, 7.68], [10.696, 6.435, 4.806], [4.412, 3.318, 8.503], [1.369, 8.151, 1.886], [5.31, 6.673, 9.086], [10.559, 5.927, 10.465], [10.737, 9.144, 5.424], [7.967, 5.772, 6.782], [4.472, 6.87, 2.708], [6.403, 3.562, 2.327], [8.604, 7.692, 9.416], [2.967, 5.097, 0.002], [7.126, 4.528, 10.042], [5.612, 1.176, 10.305], [9.85, 0.408, 2.856]]}}, "run_times": ["melt and quench on the learned potential PET-MAD-S 1.6 (with VASP's single points, to correct its pressure), 6 runs (98 to 101 atoms): 6,879 to 9,375 s each on 4 vCPUs (AMD EPYC).", "r²SCAN+rVV10 relaxation in VASP, 6 runs (98 to 101 atoms): 857 to 4,050 s each on 16 vCPUs (AMD EPYC, Intel Xeon).", "r²SCAN response to a field in VASP, 4 runs (98 to 101 atoms): 2,697 to 3,599 s each on 16 vCPUs (AMD EPYC).", "r²SCAN+rVV10 force constants in VASP, 4 runs (98 to 101 atoms): 999 to 1,335 s each on 16 vCPUs (AMD EPYC, Intel Xeon).", "r²SCAN+rVV10 elastic constants in VASP, 6 runs (98 to 101 atoms): 926 to 1,793 s each on 16 vCPUs (AMD EPYC, Intel Xeon).", "HSE06 levels in VASP, 4 runs (98 to 101 atoms): 224 to 494 s each on 16 vCPUs (AMD EPYC, Intel Xeon).", "r²SCAN optical spectrum in VASP, 4 runs (98 to 101 atoms): 882 to 1,172 s each on 16 vCPUs (AMD EPYC, Intel Xeon)."]}